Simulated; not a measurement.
{"formula": "HgGa2S4", "space_group": "I-4", "property": "dielectric response", "method": {"name": "r²SCAN perturbation theory, at 0 K", "program": "dft", "known_error": "In our tests against measurements, in r²SCAN, electronic permittivities of main-group and closed-shell compounds were typically 4% too high (65 crystals), and static ones under 20 were 4% off (85, mostly measured at room temperature)."}, "notes": ["The indices and the reflectance, at normal incidence, hold well below the gap and above the vibrations, and the polarisability is by Clausius and Mossotti's relation. A single permittivity is a mean over directions, and the single index and the reflectance follow from the mean electronic permittivity. The principal indices are listed lowest first, and the birefringence is their spread.", "Tensors have x along a and y in the plane of a and b, and a Born tensor is that of the atom at its site's listed position, with a row for each direction of the field. An element's sites are numbered in the structure's order.", "The listed frequencies are harmonic, at Γ and transverse, with each degenerate set given once. Stability away from Γ wasn't calculated.", "The static permittivity is for a cell that keeps its shape, so it leaves out any part from a piezoelectric strain.", "The values leave out spin–orbit coupling.", "The remaining notes are on the crystal's structure and ground state.", "The gap in r²SCAN is typically 20 to 30% too narrow, by our tests."], "caution": "Some of these results are doubtful; see the notes after them.", "values": {"static_permittivity": 11.2, "electronic_permittivity": 6.06, "ionic_permittivity": 5.19, "refractive_index": 2.46, "principal_refractive_indices": [2.419, 2.483, 2.483], "birefringence": 0.064, "reflectance_below_the_gap": 0.178, "electronic_polarisability_Å3_per_formula_unit": 24.0, "static_permittivity_tensor": [[11.5, 0, 0], [0, 11.5, 0], [0, 0, 10.8]], "electronic_permittivity_tensor": [[6.17, 0, 0], [0, 6.17, 0], [0, 0, 5.85]], "born_charges_e": [{"site": "Hg", "mean": 2.53, "tensor": [[2.7, -0.27, 0], [0.27, 2.7, 0], [0, 0, 2.18]]}, {"site": "Ga1", "mean": 2.74, "tensor": [[2.9, 0.53, 0], [-0.53, 2.9, 0], [0, 0, 2.44]]}, {"site": "Ga2", "mean": 2.7, "tensor": [[2.46, 0.08, 0], [-0.08, 2.46, 0], [0, 0, 3.18]]}, {"site": "S", "mean": -1.99, "tensor": [[-2.14, -0.53, -0.59], [-0.37, -1.89, 0.28], [-0.54, 0.44, -1.95]]}], "infrared_active_frequencies_cm-1": [54, 59, 132, 158, 223, 235, 310, 312, 356, 363], "permittivity_that_each_adds": [0.36, 1.65, 0.07, 0.46, 0.47, 0.39, 1.21, 0.27, 0.15, 0.15], "other_optical_frequencies_cm-1": [216, 300, 354], "highest_polar_longitudinal_frequency_cm-1": 387}, "measured": ["Measured: refractive index 2.6592 (at 549.5 nm, in the basal plane, 298 K).", "Measured: refractive index 2.5549 (at 600.9 nm, along c, 298 K).", "Measured: refractive index 2.428 (single crystal, at 1150 nm, along c, 293 K).", "Measured: size of the birefringence 0.06 (defect chalcopyrite, approximate)."], "structure": {"cell": {"a": 5.588, "c": 10.26}, "sites": [["Hg", "2a", 0, 0, 0], ["Ga", "2b", 0, 0, 0.5], ["Ga", "2c", 0, 0.5, 0.25], ["S", "8g", 0.2306, 0.2269, 0.6365]], "relaxed_in": "r²SCAN", "starting_structure": "a measured one from the Crystallography Open Database"}, "ground_state": {"method": "r²SCAN", "program": "dft", "energy_above_hull_meV_per_atom": 0, "magnetic_order": "none"}, "notes_on_the_results": {"notes": ["The k-mesh may be coarse for the vibrations. It wasn't refined further, since a small error in their forces would change the static permittivity by under 4%.", "Of the 5.19 that the ions add to the mean permittivity, 1.65 comes from the vibration at 59 cm⁻¹ (kinetic energy 48% Hg, 27% S and 25% Ga), 1.21 from that at 310 cm⁻¹ (58% S and 42% Ga) and 0.47 from that at 223 cm⁻¹ (79% S and 13% Ga). The lowest vibration that adds 0.1 or more is at 54 cm⁻¹ (51% Hg, 34% Ga and 15% S), and adds 0.36. The polar vibrations' mean frequency, weighted by what each adds and taken over inverse squares, is 89 cm⁻¹.", "The lowest optical vibration's kinetic energy is 51% Hg, 34% Ga and 15% S, and the highest one's 80% S and 20% Ga.", "The remaining notes are on the crystal's structure and ground state.", "Learned potentials relaxed some other structures of this formula and put them higher, and DFT didn't calculate them, so one may still be lower."]}, "run_times": {"this_property": ["r²SCAN DFPT Γ-point phonons, permittivity and Born charges with their ground state (7 atoms, 5×5×5 k-mesh, further k-points of its own for the field's response): 44 s on 4 vCPUs (AMD EPYC 9R45)."]}}